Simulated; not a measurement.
{"series": "WO2I* → WO2* + I*, on the clean faces of conductors", "what_changes": "the face", "about": "These values are gathered from the members' own records, and the series may have further members that aren't given here. A pair of members is compared in the methods that have both. The methods disagree on it if two put it in opposite orders, each by more than any stated margin, and it's otherwise too close to tell if one is within that margin. Signs are counted likewise. A percentage is null where the mean size is within the margin. Agreement between methods doesn't show that they're right.", "quantities": [{"quantity": "the reaction's energy, in eV", "methods_and_checks": ["Plane-wave PAW DFT. rev-vdW-DF2 made the structures and vibrations, from starts that learned potentials proposed, and r²SCAN+rVV10, optB88-vdW and RPBE are single points on those structures. optB88-vdW is close kin to rev-vdW-DF2, so their agreement shows little, and RPBE has no dispersion, so it binds large fragments too weakly. A star marks what is adsorbed. Each fragment is alone in its cell on a clean face, where a film that grows is crowded and rough. Energies are electronic, with no zero-point energy unless they say so. Against 9 binding energies of H, O and small molecules on Ru, Rh and Ir, derived from measurements, the mean absolute error was 0.33 eV (29% of the mean size) in rev-vdW-DF2, 0.49 (43%) in r²SCAN+rVV10, 0.33 (29%) in optB88-vdW and 0.29 (25%) in RPBE. In rev-vdW-DF2, all of them were too strong. RPBE's error is mostly that of NH₃ and two alkanes, which it binds too weakly or not at all. In rev-vdW-DF2, 7 differences between them of over 0.2 eV (0.61 on average) were 25% off, and 100% had the right sign. So rev-vdW-DF2 missed our pass mark (0.2 eV and 25%, with differences under 50% off and 85% right in sign). Trends between faces are barely tested. No measured case had a halogen, a precursor or a large ligand, or was on Mo or a compound. In all 26 whole reactions that were checked against tabulated enthalpies (of metal halides, carbonyls and RuO₄), all four methods put the way from the gaseous precursor to the film too far uphill, by a mean 1.6 to 1.9 eV a molecule (47% to 57% of the mean size). Their spread doesn't show this error, and how it's shared among the steps is unknown."], "members": [{"member": "W(110)", "rev-vdW-DF2": -0.94, "r²SCAN+rVV10": -1.02, "optB88-vdW": -0.93, "RPBE": -1.04}, {"member": "tetragonal WSi₂(112)", "note": "WO2* moves distant atoms of the slab by up to 0.41 Å, so its energy may include a change of the face itself.", "rev-vdW-DF2": 0.04, "r²SCAN+rVV10": 0.04, "optB88-vdW": 0.05, "RPBE": -0.06}], "agreement": {"margin": 0.05, "all methods but RPBE": {"on_each_member's_sign": {"agree": 1, "disagree": 0, "too_close_to_tell": 1}, "on_each_pair's_order": {"agree": 1, "disagree": 0}}, "all methods": {"on_each_member's_sign": {"agree": 1, "disagree": 0, "too_close_to_tell": 1}, "on_each_pair's_order": {"agree": 1, "disagree": 0}}, "r²SCAN+rVV10 against rev-vdW-DF2": {"on_each_member's_sign": {"agree": 1, "disagree": 0, "too_close_to_tell": 1}, "on_each_pair's_order": {"agree": 1, "disagree": 0}, "mean_difference": -0.04, "mean_absolute_difference_as_percent_of_the_mean_size": 8.2, "mean_absolute_difference_in_changes_between_members_as_percent_of_their_mean_size": 8.2}, "optB88-vdW against rev-vdW-DF2": {"on_each_member's_sign": {"agree": 1, "disagree": 0, "too_close_to_tell": 1}, "on_each_pair's_order": {"agree": 1, "disagree": 0}, "mean_difference": 0.01, "mean_absolute_difference_as_percent_of_the_mean_size": 2.0, "mean_absolute_difference_in_changes_between_members_as_percent_of_their_mean_size": 0.0}, "RPBE against rev-vdW-DF2": {"on_each_member's_sign": {"agree": 1, "disagree": 0, "too_close_to_tell": 1}, "on_each_pair's_order": {"agree": 1, "disagree": 0}, "mean_difference": -0.1, "mean_absolute_difference_as_percent_of_the_mean_size": 20.4, "mean_absolute_difference_in_changes_between_members_as_percent_of_their_mean_size": 0.0}}}, {"quantity": "the barrier, as the rise from the reactants to the highest of them, the top and the products, in eV", "methods_and_checks": ["Plane-wave PAW DFT. rev-vdW-DF2 made the structures and vibrations, from starts that learned potentials proposed, and r²SCAN+rVV10, optB88-vdW and RPBE are single points on those structures. optB88-vdW is close kin to rev-vdW-DF2, so their agreement shows little, and RPBE has no dispersion, so it binds large fragments too weakly. A star marks what is adsorbed. Each fragment is alone in its cell on a clean face, where a film that grows is crowded and rough. Energies are electronic, with no zero-point energy unless they say so. Against 15 barriers of small molecules on Ru, Rh, Ir and NiAl, derived from measurements (three are those of functionals that match molecular beams, one of them RPBE), the mean absolute error was 0.41 eV (46% of the mean size) in rev-vdW-DF2, 0.50 (55%) in r²SCAN+rVV10, 0.35 (39%) in optB88-vdW and 0.16 (18%) in RPBE. On average rev-vdW-DF2 put the 7 from the gas 0.56 eV (77%) too low, the 5 splittings on the surface 0.29 eV (31%) too low and the 3 recombinations 0.28 eV (22%) too high. In rev-vdW-DF2, 29 differences between them of over 0.2 eV (0.87 on average) were 58% off, and 86% had the right sign. So rev-vdW-DF2 missed our pass mark (0.2 eV and 25%, with differences under 50% off and 85% right in sign). RPBE met it. Trends between faces are barely tested. No measured case had a halogen, a precursor or a large ligand, or was on Mo or a silicide. In all 26 whole reactions that were checked against tabulated enthalpies (of metal halides, carbonyls and RuO₄), all four methods put the way from the gaseous precursor to the film too far uphill, by a mean 1.6 to 1.9 eV a molecule (47% to 57% of the mean size). Their spread doesn't show this error, and how it's shared among the steps is unknown."]}]}